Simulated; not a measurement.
{"formula": "RbK2TiBr6", "space_group": "P1", "property": "refractive index and optical absorption", "method": {"name": "r²SCAN+U+rVV10 by independent particles, moved to HSE06's gap, without excitons, local fields, phonons or spin–orbit coupling", "program": "dft", "known_error": "We have no test on magnets, and in our tests on 54 other crystals with direct gaps over 1.2 eV, it missed the refractive index measured below the gap by 3% on average."}, "notes": ["In a magnet one shift for all transitions is crude, and those within an ion's own shell, which colour many such crystals, are missing.", "The onsets share the error of HSE06's gap. In our tests on 44 magnetic insulators of 3d metals, HSE06 missed the measured gap, mostly an edge of absorption, by 0.7 eV on average, and was usually too wide.", "Coordinates of k are in the reciprocal axes of the conventional cell.", "The remaining notes are on the crystal's structure and ground state.", "In our tests on five chlorides and bromides, the gap in r²SCAN with a U was up to 1.5 eV too narrow.", "r²SCAN+U+rVV10 can choose the wrong magnetic order, or give one to a crystal that really has none.", "A U can give moments to a compound with one d electron that really has none, as it does the metal SrVO₃, and VO₂, whose ions really pair.", "With a U, an order of the d orbitals can distort a crystal far more than it really does."], "caution": "Some of these results are doubtful; see the notes after them.", "structure": {"cell": {"a": 7.911, "b": 7.916, "c": 7.995, "alpha": 90.14, "beta": 119.59, "gamma": 119.63}, "sites": [["Rb", "1a", 0, 0, 0], ["K", "1a", 0.5568, 0.2786, 0.8358], ["K", "1a", 0.5829, 0.7932, 0.3746], ["Ti", "1a", 0.9847, 0.4922, 0.4753], ["Br", "1a", 0.0782, 0.3932, 0.2373], ["Br", "1a", 0.0914, 0.2768, 0.6979], ["Br", "1a", 0.4239, 0.8185, 0.6959], ["Br", "1a", 0.5513, 0.1622, 0.2373], ["Br", "1a", 0.8484, 0.6875, 0.2383], ["Br", "1a", 0.8817, 0.6054, 0.6979]], "relaxed_in": "r²SCAN+U+rVV10 (U = 1.4 eV on Ti)", "starting_structure": "a calculated one from the Alexandria database"}, "values": {"refractive_index_at_long_wavelengths": 1.72, "electronic_permittivity": 2.95, "refractive_index_at_589_nm": 1.76, "refractive_index_at_589_nm_by_polarisation": {"at 64° from a": 1.75, "at 21° from c": 1.76, "at 26° from b": 1.77}, "birefringence_at_long_wavelengths": 0.02, "birefringence_at_589_nm": 0.025, "abbe_number": 21, "onset_of_direct_absorption_at_1_per_μm_eV": 3.92, "onset_above_band_gap_eV": 1.2, "onset_of_direct_absorption_at_10_per_μm_eV": 4.19, "direct_absorption_at_589_nm_per_μm": 0, "efficiency_of_an_ideal_solar_cell_0.5_μm_thick_by_direct_absorption_percent": 1.4}, "ground_state": {"method": "r²SCAN+U+rVV10", "program": "dft", "energy_above_hull_meV_per_atom": 50, "magnetic_order": "ferromagnetic", "kind_of_order_is_decided_in_this_method": false}, "notes_on_the_results": {"notes": ["Every transition is moved up by 0.95 eV, which makes the least direct gap 2.75 eV, as in HSE06. The band gap in HSE06 is 2.72 eV, and without phonons nothing is absorbed between the two.", "The transition across r²SCAN+U+rVV10's least direct gap, at the zone-boundary point k = (0.5, −0.5, 0), is forbidden or nearly so: its Kane energy 2|p|²/m is under 0.01 eV. No transition at that point up to 3.0 eV higher has a mean Kane energy of 1 eV.", "Direct absorption that is under 1 per μm, but can still matter in a thick piece, begins at the least direct gap of 2.75 eV.", "Some polarisation reaches 1 per μm at 2.81 eV, but from 2.92 to 3.90 eV none does, and only at 3.95 eV do they all. The first polarisation lies at 23° from b and the last at 44° from b, 63° apart. In between, the strongest absorption falls back to 0.00 per μm, at 3.12 eV.", "Up to 10 eV, the mean ε₂, smoothed by 0.1 eV, has peaks of 1.3 at 4.5 eV, 1.8 at 5.2 eV, 2.1 at 6.0 eV and 2.8 at 7.4 eV.", "Sunlight (AM1.5G) offers 3.8 mA/cm² above the band gap of 2.72 eV, of which a film 500 nm thick on a mirror, with no reflection at its front, absorbs 0.6. With only the radiative loss of a perfect absorber with that gap, a film's efficiency would be 1.4%.", "A weaker band lies below the main absorption, and the onset at 1 per μm may be either's.", "The remaining notes are on the crystal's structure and ground state.", "The crystal's structure is within 0.1 Å of space group R3.", "The crystal's relaxation began in space group R3 with 10 atoms in the primitive cell, and didn't keep that symmetry.", "The magnetic order is undecided, since the lowest states are too close to rank with confidence. The spins lie 7.9 Å or more apart and hardly couple, so they would be paramagnetic at all but the lowest temperatures."]}, "run_times": {"this_property": ["HSE06 single point with band energies (10 atoms, 3×3×3 k-mesh, bands at 8 k-points, spin-polarised): 2.4 min on 16 vCPUs (Intel Xeon).", "r²SCAN+U+rVV10 single point with independent-particle optics (10 atoms, 144 k-points, 72-point k-mesh for the optics, 107 bands, k·p interpolation between the k-points, spin-polarised): 2.6 min on 16 vCPUs (Intel Xeon).", "r²SCAN+U+rVV10 single point with independent-particle optics (10 atoms, 144 k-points, 1 k-point for the optics, 26 empty bands, spin-polarised): 2.7 min on 16 vCPUs (Intel Xeon).", "Together these used 2.0 vCPU-hours."]}}